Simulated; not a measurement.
{"formula": "AgCoS2", "space_group": "R3m", "property": "effective masses", "method": {"name": "r²SCAN without spin–orbit coupling or phonons, as the bare bands' conductivity masses, averaged over each edge's carriers at 300 K", "program": "The DFT code and BoltzTraP2 26.3.1", "known_error": "We have no test on the edges of a gap that may lie between d levels, whose masses depend strongly on the functional."}, "notes": ["A carrier's mass is the harmonic mean over directions.", "The distance to the next band is the least at one k-point, among the states within 0.1 eV of the edge.", "Coordinates of k are in the reciprocal axes of the conventional cell.", "The remaining notes are on the crystal's structure and ground state.", "r²SCAN puts Cu's and Ag's filled d levels too high, so such a compound's gap is typically 0.6 to 1.1 eV too narrow, and can close."], "caution": "Some of these results are doubtful; see the notes after them.", "values": {"electron_mass_mₑ": 0.43, "electron_masses_by_direction_mₑ": {"in the ab plane": 0.44, "along c": 0.42}, "electron_density_of_states_mass_mₑ": 1.6, "effective_density_of_conduction_states_at_300_K_per_cm3": 5e+19, "conduction_bottom_at": "near k = (0.29, 0, 0.86)", "distance_to_the_next_conduction_band_eV": 1.28, "hole_mass_mₑ": 2.2, "hole_masses_by_direction_mₑ": {"in the ab plane": 3.4, "along c": 1.3}, "hole_density_of_states_mass_mₑ": 6.3, "effective_density_of_valence_states_at_300_K_per_cm3": 4e+20, "valence_top_at": "near k = (0.05, 0.05, 0)", "distance_to_the_next_valence_band_eV": 0.0}, "structure": {"cell": {"a": 3.365, "c": 20.04}, "sites": [["Ag", "3a", 0, 0, 0], ["Co", "3a", 0, 0, 0.156], ["S", "3a", 0, 0, 0.4295], ["S", "3a", 0, 0, 0.8791]], "relaxed_in": "r²SCAN", "starting_structure": "a calculated one from the Alexandria database"}, "ground_state": {"method": "r²SCAN", "program": "dft", "energy_above_hull_meV_per_atom": 45, "magnetic_order": "none"}, "notes_on_the_results": {"notes": ["HSE06 puts the valence top at Γ, so the holes' masses may differ from these.", "The gap of these bands, 0.75 eV, is well under HSE06's with spin–orbit coupling, 1.39, but HSE06 can overstate the gaps of such compounds, so either may be the nearer.", "The remaining notes are on the crystal's structure and ground state.", "The crystal lies 45 meV per atom above another structure of this formula, one from OQMD in space group R-3m."]}, "run_times": {"this_property": ["r²SCAN single point with band energies, 7 runs (4 atoms, 432 k-points): from 6 s (bands at 1 k-point) to 13 s (bands at 320 k-points) on 4 vCPUs (AMD EPYC), summing to 70 s.", "BoltzTraP2, band interpolation and Boltzmann transport (4 atoms, 3 bands, 605 irreducible k-points): 41 s on 4 vCPUs (AMD EPYC).", "Together these used 7.4 vCPU-minutes."]}}